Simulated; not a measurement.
{"formula": "K2BaMo2O8", "space_group": "R-3m", "property": "effective masses", "method": {"name": "r²SCAN without spin–orbit coupling or phonons, as the bare bands' conductivity masses, averaged over each edge's carriers at 300 K", "program": "The DFT code and BoltzTraP2 26.3.1"}, "notes": ["A carrier's mass is the harmonic mean over directions.", "The distance to the next band is the least at one k-point, among the states within 0.1 eV of the edge.", "Coordinates of k are in the reciprocal axes of the conventional cell.", "The remaining notes are on the crystal's structure and ground state.", "In a wide-gap oxide of Ti, V, Nb, Ta, Mo or W, the gap in r²SCAN is typically 0 to 15% below the measured edge of absorption, by our tests."], "caution": "Some of these results are doubtful; see the notes after them.", "values": {"electron_mass_mₑ": 4.0, "electron_masses_by_direction_mₑ": {"in the ab plane": 3.6, "along c": 4.8}, "electron_density_of_states_mass_mₑ": 6.9, "effective_density_of_conduction_states_at_300_K_per_cm3": 4.5e+20, "conduction_bottom_at": "zone-boundary point k = (0.5, 0, 0.5)", "distance_to_the_next_conduction_band_eV": 0.11, "hole_mass_mₑ": 6.0, "hole_masses_by_direction_mₑ": {"in the ab plane": 4.2, "along c": 35}, "hole_density_of_states_mass_mₑ": 6.7, "effective_density_of_valence_states_at_300_K_per_cm3": 4.4e+20, "valence_top_at": "Γ", "distance_to_the_next_valence_band_eV": 0.06}, "structure": {"cell": {"a": 5.999, "c": 21.411}, "sites": [["K", "6c", 0, 0, 0.1963], ["Ba", "3a", 0, 0, 0], ["Mo", "6c", 0, 0, 0.4041], ["O", "6c", 0, 0, 0.3217], ["O", "18h", 0.1613, 0.8387, 0.5694]], "relaxed_in": "r²SCAN", "starting_structure": "a calculated one from the Materials Cloud three-dimensional crystals database, as copied in the data set Massive Atomic Diversity"}, "ground_state": {"method": "r²SCAN", "program": "dft", "energy_above_hull_meV_per_atom": 0, "magnetic_order": "none"}, "notes_on_the_results": {"on_the_method": {"known_error": "We have no test on bands as narrow as its electrons' and holes', whose masses depend strongly on the functional, and whose real carriers often hop as small polarons."}}, "run_times": {"this_property": ["r²SCAN single point with band energies, 2 runs (13 atoms, 50 k-points): 8 s (bands at 32 k-points) and 10 s (bands at 33 k-points) on 4 vCPUs (AMD EPYC).", "r²SCAN single point with band energies, 3 runs (13 atoms, 50 k-points): from 7 s (bands at 216 k-points) to 17 s (bands at 320 k-points) on 16 vCPUs (AMD EPYC), summing to 35 s.", "BoltzTraP2, band interpolation and Boltzmann transport (13 atoms, 11 bands, 241 irreducible k-points): 7 s on 4 vCPUs (AMD EPYC).", "Together these used 11 vCPU-minutes."]}}